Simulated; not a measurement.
{"formula": "Ni8SiP2", "space_group": "Immm", "property": "orbital make-up of the electronic states", "method": {"name": "r²SCAN, with Löwdin's projections of the states", "program": "our DFT code", "known_error": "In our tests on 61 crystals, our DFT code and VASP agreed within 0.05 eV on a centre and 1 point on a share nine times in ten, but another choice of orbitals often changes a share by 10 to 60% of itself, and typically moves a centre by 0.1 eV, or by 0.3 for an early metal's d and 0.7 for a metal's p."}, "notes": ["Our DFT code projects the states on free atoms' orbitals, made orthogonal by Löwdin's method, and our own script averages over energy, so counts and shares are approximate.", "A shell's centre is the mean energy of the middle 80% of its filled states, over all its element's atoms, and its marks are the means around their 10% and 90% points. Its count includes its share of the bonds, so a formally empty shell has one too.", "Energies are from the Fermi level, and states are counted down to −12 eV, or −17 for Si 3p and P 3p. A shell may have gaps between its marks, so its centre is a mean and needn't be a level. Weight in a distant band can pull a mark far out, and the centre too.", "Densities of states are of both spins, and are converged to about 5%, except beside narrow peaks and in dips. Those at the Fermi level are averaged over about 0.1 eV, so beside a steep edge they take in its tail.", "The rest of the states lies in shells that aren't named, such as most elements' outer s, or in no orbital, as between the atoms. Most metals' empty p shells aren't projected on, so their neighbours' counts and shares take in part of that weight."], "structure": {"cell": {"a": 3.525, "b": 6.28, "c": 10.625}, "sites": [["Ni", "4g", 0, 0.3044, 0], ["Ni", "4i", 0, 0, 0.1399], ["Ni", "8l", 0, 0.222, 0.3333], ["Si", "2b", 0, 0.5, 0.5], ["P", "4j", 0.5, 0, 0.3205]], "relaxed_in": "r²SCAN", "starting_structure": "a calculated one from the Alexandria database"}, "values": {"filled_shells": {"Ni 3d": {"electrons_per_atom": 8.9, "centre_eV": -2.35, "lower_mark_eV": -4.6, "upper_mark_eV": -0.9}, "Si 3p": {"electrons_per_atom": 3.1, "centre_eV": -5.12, "lower_mark_eV": -7.6, "upper_mark_eV": -2.4}, "P 3p": {"electrons_per_atom": 3.8, "centre_eV": -6.06, "lower_mark_eV": -7.9, "upper_mark_eV": -2.3}}, "states_at_the_fermi_level_per_eV_per_atom": 0.55, "mean_states_per_eV_per_atom_in_ranges_from_the_fermi_level": {"−1.5 to 0 eV": 1.27, "−0.3 to 0 eV": 0.52, "0 to 0.3 eV": 0.55, "0 to 1.5 eV": 0.42}, "shares_at_the_fermi_level_percent": {"Ni 3d": 74, "P 3p": 11, "Si 3p": 5, "the rest": 10}, "states_at_the_fermi_level_per_eV_per_atom_of_its_element": {"Ni 3d": 0.55, "Si 3p": 0.31, "P 3p": 0.33}}, "ground_state": {"method": "r²SCAN", "program": "our DFT code", "energy_above_hull_meV_per_atom": 57, "magnetic_order": "none"}, "notes_on_the_results": {"notes": ["Within 1.5 eV of the Fermi level the density of states, per eV and atom and averaged over about 0.1 eV, is highest (2.51) at the lower end of that range. Within 1.5 eV of the Fermi level it is lowest (0.34) at +1.20 eV."]}, "run_times": {"this_property": ["Our DFT code, r²SCAN single point with density of states (11 atoms, 11×11×11 k-mesh, 20×20×20 k-mesh for the density of states): 1.7 min on 16 vCPUs (Intel Xeon)."]}}